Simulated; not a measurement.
{"film": "amorphous In–Ga–Zn oxide (In:Ga:Zn = 3:1:2)", "defect": "an oxygen vacancy", "method": "Plane-wave PAW DFT in VASP 6.6.1, with the potentials In_d, Ga_d_GW, Zn, O and H, at 450 eV, in a periodic amorphous cell of about 72 metal atoms, made self-consistent at the one k-point (¼, ¼, ¼). Each run begins with a rough one in PBEsol, which in a charged cell gives a BRMIX warning, as it starts from neutral atoms. Every run is a single point at a structure that r²SCAN relaxed in our DFT code, in a cell that a learned potential had quenched. A defect's structure is a minimum from a search about one site. It needn't be the lowest there, nor its charge the stable one. The cell has one defect for about 100 O, and a uniform background cancels any charge. Its O are matched to the perfect film's by the least movement, which also names any vacant site, and a distance from the defect is from the nearest of that site and its H. r²SCAN and LAK are meta-GGAs, and HSE06 is a screened hybrid. A shift is a core electron's binding energy, as XPS sees it, less its element's mean in the perfect cell. An initial-state shift has no hole, and is that of the depth of r²SCAN's 1s level, for the metals too. A shift with the hole comes from the cost in total energy of taking an electron from one atom's O 1s, In 3d, Ga 2p or Zn 2p shell and out of the cell, while the valence electrons relax, without spin, and the atoms and the other core electrons are held. That cost less the 1s level's depth is set against its mean over eight O, or two atoms of that metal, drawn at random from the perfect cell, and the difference is added to the initial-state shift. A defect's cell is aligned with the perfect one on the levels of the half of the atoms that lie furthest from the defect. The atoms described are any hydroxyl's O, the nearest metal to any H on metal and, where electrons are trapped, the nearby metal or pair of metals whose spheres gain most s electrons in r²SCAN. Beside an H, those must also match the metals that hold the electrons in our DFT code. If that leaves no O or no metal, the most changed one is added, which is that within 4 Å whose 1s level the defect moves most, up or down. In, Ga and Zn count as bonded to O within 2.65, 2.35 and 2.5 Å, and to H within 2.45, 2.2 and 2.25, and H to O within 1.3.", "film's_making": "The film is modelled by 7 cubic, periodic and stoichiometric cells of 168 atoms, with no surface and no hydrogen of their own. A learned potential cooled each from a melt, at 10 K/ps from 1,900 to 700 K, at no pressure. 1 more of this film's cells was dropped for beginning to crystallise. r²SCAN relaxed the cells to zero pressure, though a cube keeps a shear stress of about 1 GPa, and aged them: it put a vacancy (neutral, and +2) or a proton at each O, or a hydride beside each metal atom, relaxed, undid that and relaxed again, and kept any form that was over 0.04 eV lower with no O–O or metal–metal bond. A wider search can still find lower ones. A sputtered or ALD film isn't made so, and its structure may differ.", "known_errors": "An initial-state shift can have the wrong sign beside a defect: in our first 450 or so defects, r²SCAN's hole added 0.4 to 1.0 eV at a hydroxyl, and took 0.3 to 1.0 eV from a metal with trapped electrons, 0.2 ± 0.1 from a hydride's metal and 0.1 ± 0.2 from an O beside a vacancy. Beside a charged defect that was alone, with no free carriers, the shifts would be roughly 0.2 eV higher for each positive charge and lower for each negative one, which can be 100% of them, and that isn't added. The few drawn atoms leave the zero of the shifts with a hole unsure by about 0.04 eV, or 8% of a shift of 0.5 eV. In five defects' cells, a cutoff of 600 eV or four k-points moved r²SCAN's shifts by at most 0.01 eV, or 2% of their mean size. Between gases, such shifts were within about 5% of those of PySCF with all electrons, though each metal had only two or three gases. No larger cell was tried, and no second code has repeated a film.", "lab_check": "Against hydroxyls' measured O 1s shifts in eight crystalline hydroxides and oxyhydroxides, r²SCAN's were 14% (0.16 eV) off on average, mostly too small, which passes our bar of 25%. LAK's and HSE06's were 12% off. In amorphous InGaZnO₄, ZnGa₂O₄ and ZnAl₂O₄, seven separations of O 1s from a metal's line, less the same in that metal's own oxide, were 92% (0.23 eV) off in r²SCAN, which misses that bar, though the sources themselves scatter by 0.1 to 0.3 eV. The shifts of metal–metal bonds in GaSe and InSe had the right sign and were 33% too small, but are too few for a test. No shift at a vacancy or a hydride was checked.", "series": "XPS shifts: oxygen vacancies in amorphous In–Ga–Zn oxide (In:Ga:Zn = 3:1:2)", "cell": {"name": "cell 7, site 76", "atoms_with_no_defect": "In36 Ga12 Zn24 O96", "side_Å": 12.89, "film's_density_g/cm³": 6.19}, "charge": "+2", "metals_about_the_vacant_site_in_the_perfect_film": "In2Zn", "atoms_within_4_Å_of_the_defect_or_described_below,_by_their_numbers_in_this_cell,_xyz_in_Å": "the vacant site: 0.00 0.00 0.00; Zn 50: -1.40 -1.43 0.79; In 0: 0.66 1.21 1.81; O 131: 1.88 -0.42 1.38; In 1: 2.29 -0.22 -0.76; O 117: -1.17 0.29 2.16; O 99: -1.71 0.55 -1.81; O 126: -0.26 2.60 0.45; O 123: -0.81 -2.34 -1.00; Zn 55: -0.71 -0.95 -2.46; O 108: 1.79 1.79 -1.37; O 75: 1.17 -0.45 -2.65; In 18: -0.69 2.37 -1.66; O 80: -3.19 -0.75 0.65; O 159: 1.77 -3.08 0.64; In 15: -2.97 1.28 1.61; O 73: -1.05 -2.72 2.14; O 90: 2.41 2.43 1.40; In 14: -3.68 0.00 -1.30", "about_this_form": ["The film doesn't go back once this defect is undone, so its changes include a lasting rearrangement."], "atoms": [{"line": "O 1s of atom 117", "is": "the most changed O within 4 Å", "neighbours_(and_how_many_O_each_metal_has)": "Zn at 2.05 Å (4 O), In at 2.08 Å (5 O), In at 2.13 Å (5 O), Zn at 2.21 Å (4 O)", "from_the_defect_Å": 2.48, "in_the_perfect_film": "Zn at 1.95 Å (4 O), In at 2.05 Å (5 O), In at 2.06 Å (6 O)", "moved_from_there_Å": 0.49, "initial-state_shift_in_r²SCAN_eV": 0.29, "of_which_the_change_from_the_perfect_film_eV": 0.71, "shift_with_the_hole_eV": {"r²SCAN": 0.12, "LAK": 0.12, "HSE06": 0.14}}, {"line": "Zn 2p of atom 50", "is": "the most changed metal within 4 Å", "neighbours": "O at 1.91, 1.91, 2.09 and 2.21 Å; nearest metal Ga at 3.12 Å", "from_the_defect_Å": 2.15, "in_the_perfect_film": "O at 1.94, 1.94, 1.97 and 2.10 Å; nearest metal Ga at 2.99 Å", "moved_from_there_Å": 0.32, "initial-state_shift_in_r²SCAN_eV": 0.2, "of_which_the_change_from_the_perfect_film_eV": 0.57, "shift_with_the_hole_eV": {"r²SCAN": 0.16, "LAK": 0.15, "HSE06": 0.2}}], "other_atoms_within_4_Å": {"columns": "the atom (and its neighbours), its distance from the defect in Å, its initial-state shift in r²SCAN, and the change in that from the perfect film, in eV", "rows": ["In 0 (5 O, was 6 O) 2.28 0.11 0.36", "O 131 (In2Ga, was In2GaZn) 2.37 0.45 0.35", "In 1 (5 O, was 6 O) 2.42 0.35 0.34", "O 99 (In2Zn) 2.55 -0.07 0.14", "O 126 (In3Zn) 2.65 0.18 0.23", "O 123 (InZn3) 2.67 0.23 0.32", "Zn 55 (4 O) 2.73 -0.15 0.22", "O 108 (In4Zn, was In3Zn) 2.88 -0.01 0.28", "O 75 (In2Zn2) 2.93 -0.24 0.23", "In 18 (6 O, was 5 O) 2.98 0.32 -0.07", "O 80 (In3Zn) 3.34 -0.38 0.00", "O 159 (InGaZn, was In2GaZn) 3.61 0.23 -0.13", "In 15 (5 O) 3.62 0.07 0.23", "O 73 (InGaZn) 3.62 -0.27 0.01", "O 90 (In3Zn) 3.69 -0.01 0.20", "In 14 (6 O) 3.90 -0.05 0.30"]}, "initial-state_shifts_in_r²SCAN_of_the_cell's_95_O": {"mean_change_from_the_perfect_film_of_the_11_within_4_Å_eV": 0.21, "greatest_eV": {"here": 0.88, "at_the_same_sites_in_the_perfect_film": 0.93}, "number_over_+0.8_eV": {"here": 1, "at_the_same_sites_in_the_perfect_film": 1}}, "rough_addition_to_the_shifts_beside_the_defect_if_it_were_alone,_with_no_background_or_free_carriers,_as_a_point_charge_in_the_film's_calculated_static_permittivity_eV": 0.37, "mean_seconds_for_one_hole_on_16_vCPUs,_with_the_last_two_starting_from_r²SCAN's_orbitals": {"the start in PBEsol": 227, "r²SCAN": 374, "LAK": 514, "HSE06": 2554}, "run_times": ["r²SCAN ground state, with core levels and field gradients, in VASP, 2 runs (167 to 168 atoms): 721 to 1,007 s each on 16 vCPUs (AMD EPYC).", "single points with a core hole in r²SCAN, then LAK, then HSE06, in VASP, 2 runs (167 atoms): 2,730 to 4,609 s each on 16 vCPUs (AMD EPYC).", "LAK ground state, with core levels and field gradients, in VASP (167 atoms): 998 s on 16 vCPUs (AMD EPYC).", "HSE06 ground state, with core levels and field gradients, in VASP (167 atoms): 2,806 s on 16 vCPUs (AMD EPYC)."]}